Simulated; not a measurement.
{"formula": "SrYPt10", "space_group": "Pmmm", "property": "relaxed structure and formation energy", "method": {"name": "r²SCAN", "program": "our DFT code", "known_error": "On alloys and other crystals with few anions or none in our tests, it missed measured formation enthalpies by 0.05 eV per atom and volumes by 1.5% on average. Its competing phases and elements may have used any of our builds. Put on one zero, their energies agreed within 0.13 meV per atom in nine of ten, but about one magnetic run in fifty ended in another state."}, "notes": ["A learned potential took the relaxation's first steps, and DFT finished it. No distortion of lower symmetry was looked for, except any that an order of spins or orbitals brings, so the crystal may be unstable against one.", "The values with spin–orbit coupling rest on a further run, with no atom moved. All the others leave it out. In our tests on six compounds, our DFT code and VASP differed by 0.01 eV per atom on average in the coupling's effect on the formation energy.", "The hull is built from a list of measured and predicted phases of these elements, in the same method. Most of those were relaxed by a learned potential and then loosely by DFT, which in a few left the potential's cell as it was.", "In our tests the cohesive energies of 22 transition metals missed by 0.4 eV per atom on average, and a compound carries its elements' errors in proportion.", "The states at the Fermi level are averaged over about 0.1 eV.", "A label such as Pt1 counts that element's sites, in the structure's order.", "The formation energy is relative to fcc Sr (ferromagnetic in r²SCAN, unlike the real metal; the moments lower that metal by about 8 meV per Sr atom), hcp Y (ferromagnetic in r²SCAN, unlike the real metal; the moments lower that metal by about 40 meV per Y atom) and fcc Pt.", "Our list of phases has no other structure of this formula, so none was compared."], "structure": {"cell": {"a": 4.401, "b": 5.375, "c": 9.315}, "sites": [["Sr", "1a", 0, 0, 0], ["Y", "1g", 0, 0.5, 0.5], ["Pt", "1d", 0.5, 0, 0.5], ["Pt", "1f", 0.5, 0.5, 0], ["Pt", "2q", 0, 0, 0.3386], ["Pt", "2r", 0, 0.5, 0.174], ["Pt", "4v", 0.5, 0.2522, 0.2545]], "relaxed_in": "r²SCAN", "before_relaxation": {"source": "a calculated one from the Alexandria database", "space_group": "Pmmm", "cell": {"a": 4.43, "b": 5.442, "c": 9.365}, "sites": [["Sr", "1a", 0, 0, 0], ["Y", "1g", 0, 0.5, 0.5], ["Pt", "1d", 0.5, 0, 0.5], ["Pt", "1f", 0.5, 0.5, 0], ["Pt", "2q", 0, 0, 0.3385], ["Pt", "2r", 0, 0.5, 0.1734], ["Pt", "4v", 0.5, 0.2524, 0.2546]]}}, "values": {"formation_energy_eV_per_atom": -0.672, "energy_above_hull_meV_per_atom": 0, "cohesive_energy_eV_per_atom": 5.9, "band_gap_eV": 0.0, "states_at_fermi_level_per_eV_per_atom": 0.65, "unenhanced_sommerfeld_coefficient_mJ_per_K2_per_mol_of_atoms": 1.54, "density_g_per_cm3": 16.03, "volume_Å3_per_atom": 18.36, "magnetic_order": "none", "formation_energy_with_spin_orbit_eV_per_atom": -0.648, "band_gap_with_spin_orbit_eV": 0.0, "states_at_fermi_level_with_spin_orbit_per_eV_per_atom": 0.65, "dimensions_of_bonding": 3, "is_polar": false, "nearest_neighbours_Å": {"Pt–Pt": 2.66, "Y–Pt": 3.04, "Sr–Pt": 3.14}, "neighbours": {"Sr": "18 Pt at 3.14 to 3.51 Å", "Y": "18 Pt at 3.04 to 3.47 Å", "Pt1": "8 Pt (4 at 2.66 and 4 at 2.67 Å) and 4 Y at 3.47 Å [icosahedron]", "Pt2": "8 Pt (4 at 2.72 and 4 at 2.73 Å) and 4 Sr at 3.47 Å [icosahedron]", "Pt3": "9 Pt at 2.67 to 3.09 Å, 2 Y at 3.08 Å and 1 Sr at 3.15 Å", "Pt4": "9 Pt (6 at 2.68 to 2.73 and 3 at 3.09 to 3.24 Å), 1 Y at 3.04 Å and 2 Sr at 3.14 Å", "Pt5": "8 Pt at 2.66 to 2.72 Å, 2 Y at 3.44 Å and 2 Sr at 3.51 Å [icosahedron]"}, "lowest_mixture_of_other_formulas": [{"formula": "SrPt5", "space_group": "P6/mmm", "share_of_atoms": 0.5, "formation_energy_eV_per_atom": -0.601, "structure_is_from": "the Materials Project"}, {"formula": "YPt5", "space_group": "P6/mmm", "share_of_atoms": 0.5, "formation_energy_eV_per_atom": -0.741, "structure_is_by_analogy": true}], "energy_above_that_mixture_meV_per_atom": -2}, "notes_on_the_results": {"notes": ["The relaxed crystal is itself among the listed phases, one from Alexandria.", "No lower state came from starting with parallel spins."]}, "run_times": {"relaxation_and_ground_state": ["The learned potential PET-MAD, first guess at the structure, which DFT may not use (12 atoms): 11 s on 4 vCPUs (AMD EPYC).", "Our DFT code, r²SCAN single point, 5 runs (12 atoms): from 13 s (144 k-points, light settings) to 31 s (392 k-points) on 4 vCPUs (AMD EPYC), summing to 1.8 min.", "Our DFT code, r²SCAN relaxation, 2 runs (12 atoms, 4 steps): 12 s (180 k-points) and 17 s (392 k-points) on 16 vCPUs (AMD EPYC).", "Our DFT code, r²SCAN single point with band energies (12 atoms, 210 k-points, bands at 195 k-points): 12 s on 16 vCPUs (AMD EPYC).", "Our DFT code, r²SCAN single point with density of states (12 atoms, 108 k-points, 864-point k-mesh for the density of states): 15 s on 16 vCPUs (AMD EPYC).", "Our DFT code, r²SCAN+SOC single point with density of states (12 atoms, 108 k-points, 864-point k-mesh for the density of states): 47 s on 16 vCPUs (AMD EPYC).", "Together these used 35 vCPU-minutes."]}}